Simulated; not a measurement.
{"formula": "Ba2MgGa3Al4", "space_group": "P-4m2", "property": "plasma frequency and Fermi velocity", "method": {"name": "r²SCAN", "program": "The DFT code and BoltzTraP2 26.3.1", "known_error": "In our tests on 28 metals, its plasma frequencies missed the measured ones by 13% in the median and were mostly too high, most of all in the magnets Fe and FeSn, at 1.7 and 2.6 times the measured."}, "notes": ["BoltzTraP2 interpolated the bands from 550 irreducible k-points. The sums over the Fermi surface are at 300 K, without spin–orbit coupling. The plasma frequency is Drude's, unscreened. All electrons are taken to have one mean free path λ, which isn't calculated. Correlations that make electrons heavier are left out."], "structure": {"cell": {"a": 4.547, "c": 11.352}, "sites": [["Ba", "2g", 0, 0.5, 0.258], ["Mg", "1a", 0, 0, 0], ["Ga", "1b", 0.5, 0.5, 0], ["Ga", "2g", 0, 0.5, 0.6277], ["Al", "1c", 0.5, 0.5, 0.5], ["Al", "1d", 0, 0, 0.5], ["Al", "2g", 0, 0.5, 0.8614]], "relaxed_in": "r²SCAN", "starting_structure": "a calculated one from the Alexandria database"}, "values": {"plasma_frequency_eV": 3.18, "rms_fermi_velocity_1e5_m_per_s": 6.42, "resistivity_times_mean_free_path_1e-16_ohm_m2": 34.0, "lowest_plasma_frequency_eV": 1.43, "highest_plasma_frequency_eV": 3.76, "resistivity_times_mean_free_path_along_best_axis_1e-16_ohm_m2": 25.0, "resistivity_times_mean_free_path_along_worst_axis_1e-16_ohm_m2": 122}, "ground_state": {"method": "r²SCAN", "program": "dft", "energy_above_hull_meV_per_atom": 36, "magnetic_order": "none"}, "notes_on_the_results": {"notes": ["The plasma frequency is 3.76 eV in the ab plane and 1.43 along c, with a root mean square of 3.18. On their own k-mesh, these sums have 0.22 states per eV and atom at the Fermi level.", "The resistivity times λ is 25.0 × 10⁻¹⁶ Ω m² in the ab plane and 122 along c, with a harmonic mean of 34.0."]}, "run_times": {"this_property": ["r²SCAN single point with band energies (10 atoms, 196 k-points, bands at 40 k-points): 18 s on 4 vCPUs (AMD EPYC).", "r²SCAN single point with band energies, 6 runs (10 atoms, 196 k-points): from 10 s (bands at 93 k-points) to 25 s (bands at 550 k-points) on 16 vCPUs, summing to 90 s.", "BoltzTraP2, band interpolation and Boltzmann transport, 4 runs (10 atoms, 5 bands): from 3 s (40 irreducible k-points) to 5 s (550 irreducible k-points) on 4 vCPUs (AMD EPYC), summing to 15 s.", "Together these used 26 vCPU-minutes."]}}